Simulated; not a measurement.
{"formula": "Fe2TaSn", "space_group": "Fm-3m", "property": "altermagnetism and spin splitting", "method": {"name": "r²SCAN", "program": "dft", "known_error": "Its classing of a given order agreed with a second analysis for all 137 antiferromagnets in our tests, so it is as sure as the calculated order and structure."}, "notes": ["The values leave out spin–orbit coupling.", "The remaining notes are on the crystal's structure and ground state.", "r²SCAN puts the magnetic metals Cr, Fe and Co too low in energy beside many of their compounds, so one that has been made can seem unstable, most of all where that element is among its competing phases. r²SCAN puts grey tin, the reference for Sn, about 0.1 eV per atom too far below white tin, the metal (against the real difference in Mehl et al., arXiv:2010.07168). So a metal's formation energy can be about 0.1 eV too high for each Sn atom, as our fit to measured intermetallics also finds, with a wide scatter. That changes its energy above the hull only where elemental Sn is a competing phase.", "r²SCAN can give a metal moments that are too large, or that the real one lacks, and can choose the wrong order."], "caution": "The crystal's structure or ground state is in some doubt; see the notes after the results.", "structure": {"cell": {"a": 6.17}, "sites": [["Fe", "8c", 0.25, 0.25, 0.25], ["Ta", "4a", 0, 0, 0], ["Sn", "4b", 0.5, 0.5, 0.5]], "relaxed_in": "r²SCAN", "starting_structure": "a calculated one from the Alexandria database"}, "values": {"is_altermagnet": false, "largest_spin_moment_within_a_sphere_μB": 1.92}, "ground_state": {"method": "r²SCAN", "program": "dft", "energy_above_hull_meV_per_atom": 51, "magnetic_order": "antiferromagnetic"}, "notes_on_the_results": {"notes": ["In the calculated order, spins are opposed in 1/3 of the Fe–Fe pairs at 3.08 Å and in 2/3 at 4.36 Å. The real crystal's pattern can be another.", "It isn't an altermagnet, since a translation takes one spin's atoms to the other's, which makes the two spins' bands the same at every k-point. None of the orders that were searched is one.", "The remaining notes are on the crystal's structure and ground state.", "In its magnetic order, a distortion strains the crystal by up to 1.9%, which is averaged out in the structure that is given."]}}